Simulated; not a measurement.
{"material": "amorphous Al₇₂Sr₁₅B₁₃ oxide", "family": "silicate glasses and oxynitrides", "design": {"base": "Al", "second": "Sr", "second_percent": 15, "third": "B", "third_percent": 13, "fourth": null, "fourth_percent": 0, "nitrogen": 0}, "nominal_atomic_percent": {"Al": 29.69, "B": 5.36, "O": 58.76, "Sr": 6.19}, "method": "One cell of this glass, which learned potentials quenched from the melt and DFT then relaxed. One cell's values scatter about the glass's. Springs kept the hot anions from pairing. So fast a quench leaves more disorder than a real glass has, and the composition may really crystallise or unmix. VASP then calculated the cells in r²SCAN+rVV10 at one k-point, without spin. A cell counts as relaxed if no force is over 0.15 eV/Å. A learned potential proposes how the ions follow a strain or a field, and directions in which it slides are pinned. That can leave one cell's modulus a fifth too high. The moduli are Voigt's averages, an upper bound. Neighbours are counted within 1.32 times the cation's usual distance to its three nearest anions, and their means are over the cations. The mean bond length averages each kind of bond's median. The formation energy is from the elements' crystals and molecules, whose runs had their own cutoff and k-meshes, with no correction. The electrons' responses are plain r²SCAN's. The spectrum is of independent electrons on a finer mesh, with the empty bands raised by HSE06's shift. Tauc's line is fitted where α is 30,000 to 200,000 per cm, and no gap is given where it ends well below the cells' lowest transitions. The index is at 633 nm, from ε∞ in a finite field, with that spectrum's dispersion.", "check_against_measurements": {"summary": "Against measurements on dense films and bulk glasses of oxides and oxynitrides, this method's mean error, and its root-mean-square error in a change, were: density 1% low and 5% (45 cases); Young's modulus 18% low and 21% (29 cases); index 1% high and 3% (34 cases); dielectric constant κ 3% low and 37% (76 cases); Tauc gap 13% low and 23% (31 cases, and 1 with no value). Over amorphous materials of all sorts, they were 1% high and 2% for 50 bond lengths, and 1% high and 13% for 53 coordination numbers. No formation energy or thermal conductivity was compared.", "properties": {"density": {"bar": "met", "least_change_taken_as_resolved": "12%"}, "Young's modulus": {"bar": "missed, with an error in a change of 21% (23% among films), against a bar of 11% and 64% for predicting no change", "least_change_taken_as_resolved": "26%"}, "refractive index": {"bar": "missed, with an error in a change of 4.1% among films, against a bar of 3.5% and 19% for predicting no change", "least_change_taken_as_resolved": "7%"}, "dielectric constant κ": {"bar": "missed, with an error in a change of 37% (45% among films), against a bar of 15% and 90% for predicting no change", "least_change_taken_as_resolved": "45%"}, "Tauc gap": {"bar": "missed, with an error in a change of 23%, against a bar of 9% and 39% for predicting no change", "least_change_taken_as_resolved": "26%"}, "mean bond length": {"bar": "missed, with an error in a change of 2.7% among films, against a bar of 2% and 22% for predicting no change", "least_change_taken_as_resolved": "4%"}, "mean coordination number": {"bar": "missed, with an error in a change of 13% (15% among films), against a bar of 10% and 69% for predicting no change", "least_change_taken_as_resolved": "17%"}}}, "atoms_in_the_cell": {"Al": 29, "B": 5, "O": 57, "Sr": 6}, "density_g_per_cm3": 3.267, "youngs_modulus_gpa": 114.1, "mean_coordination": 4.625, "mean_bond_length_angstrom": 1.933, "formation_energy_ev_per_atom": -3.184, "static_dielectric_constant": 8.372, "refractive_index": 1.656, "tauc_gap_ev": 5.584, "bulk_modulus_gpa": 84.736, "shear_modulus_gpa": 44.725, "electronic_dielectric_constant": 2.702, "hse06_gap_between_levels_at_gamma_ev": 5.394, "failures": [], "structure_from_the_learned_potential": {"cubic_cell_side_angstrom": 10.512, "positions_angstrom": {"Al": [[4.632, 3.547, 6.757], [5.213, 3.214, 0.808], [4.008, 9.191, 2.367], [2.168, 3.897, 0.985], [0.637, 0.315, 5.353], [9.909, 4.211, 1.963], [3.335, 1.112, 3.925], [9.78, 1.107, 2.576], [6.192, 1.915, 3.195], [5.586, 0.625, 6.035], [7.978, 0.462, 4.906], [4.028, 4.044, 3.732], [0.973, 3.257, 4.013], [0.224, 2.939, 6.925], [7.584, 2.803, 7.407], [2.488, 8.757, 5.217], [9.574, 8.488, 5.706], [8.275, 6.356, 3.544], [8.441, 3.633, 4.794], [7.222, 9.952, 1.637], [2.233, 8.597, 10.26], [2.005, 0.716, 1.056], [0.393, 4.975, 9.257], [10.118, 9.869, 0.271], [9.606, 2.553, 10.086], [6.569, 8.323, 4.025], [1.385, 5.701, 6.341], [3.107, 4.946, 9.164], [4.007, 6.521, 4.613]], "B": [[4.075, 7.315, 8.679], [7.313, 4.266, 9.722], [5.766, 0.826, 0.421], [4.661, 9.046, 7.279], [9.779, 7.014, 7.594]], "O": [[9.024, 3.228, 6.433], [7.033, 7.069, 2.552], [5.067, 1.051, 4.19], [1.798, 2.317, 0.498], [3.336, 8.274, 3.722], [9.763, 3.75, 3.71], [4.39, 1.865, 6.409], [2.768, 2.787, 3.811], [5.262, 3.304, 2.65], [3.701, 5.64, 3.073], [8.371, 7.819, 4.593], [9.947, 6.384, 8.752], [2.449, 6.775, 5.458], [6.629, 4.125, 0.405], [3.276, 0.331, 2.271], [1.047, 4.043, 5.686], [2.889, 7.926, 8.817], [7.428, 5.449, 9.145], [4.382, 6.147, 9.285], [0.724, 8.896, 5.258], [6.641, 9.834, 5.116], [5.793, 9.231, 2.568], [6.128, 10.114, 0.035], [3.712, 3.622, 8.24], [7.227, 1.229, 6.687], [9.381, 10.32, 5.679], [1.742, 5.351, 7.993], [9.641, 0.756, 9.751], [0.534, 8.32, 0.18], [1.21, 4.262, 2.418], [8.5, 9.236, 0.635], [7.686, 5.153, 4.656], [3.598, 9.117, 6.496], [3.843, 4.227, 0.569], [5.386, 10.152, 7.55], [3.331, 8.151, 1.094], [5.534, 7.255, 4.967], [8.368, 0.077, 3.047], [7.555, 2.175, 4.26], [1.757, 5.223, 10.403], [4.293, 4.672, 5.364], [10.344, 6.628, 6.385], [5.083, 7.855, 7.892], [4.922, 1.729, 10.418], [7.915, 3.017, 9.188], [2.274, 10.316, 10.131], [9.808, 4.438, 0.159], [9.443, 2.45, 1.464], [0.924, 1.384, 6.73], [8.943, 8.115, 7.419], [9.577, 5.972, 2.411], [0.132, 3.284, 8.653], [0.422, 0.111, 1.669], [0.291, 1.515, 3.989], [6.507, 1.214, 1.598], [6.326, 3.885, 7.009], [2.363, 0.066, 4.848]], "Sr": [[2.961, 1.257, 8.304], [8.721, 6.829, 0.302], [1.488, 6.884, 2.409], [6.838, 6.226, 6.782], [7.689, 10.066, 8.546], [5.163, 6.328, 1.156]]}}, "structure_relaxed_by_dft": {"cubic_cell_side_angstrom": 10.494, "positions_angstrom": {"Al": [[4.608, 3.535, 6.743], [5.215, 3.208, 0.795], [3.993, 9.176, 2.358], [2.178, 3.899, 1.004], [0.632, 0.308, 5.352], [9.891, 4.199, 1.967], [3.337, 1.111, 3.931], [9.749, 1.099, 2.582], [6.19, 1.905, 3.176], [5.56, 0.622, 6.021], [7.953, 0.463, 4.914], [4.026, 4.034, 3.729], [0.971, 3.249, 4.013], [0.223, 2.931, 6.923], [7.569, 2.796, 7.396], [2.486, 8.744, 5.208], [9.552, 8.476, 5.704], [8.259, 6.351, 3.534], [8.422, 3.629, 4.788], [7.202, 9.923, 1.635], [2.228, 8.583, 10.229], [1.993, 0.719, 1.066], [0.4, 4.971, 9.254], [10.108, 9.853, 0.262], [9.592, 2.554, 10.074], [6.558, 8.318, 4.018], [1.388, 5.687, 6.336], [3.111, 4.925, 9.169], [3.99, 6.528, 4.584]], "B": [[4.085, 7.312, 8.653], [7.309, 4.263, 9.701], [5.748, 0.809, 0.399], [4.677, 9.046, 7.269], [9.755, 6.993, 7.588]], "O": [[9.008, 3.224, 6.427], [7.038, 7.082, 2.525], [5.071, 1.036, 4.173], [1.794, 2.322, 0.519], [3.325, 8.248, 3.707], [9.746, 3.742, 3.711], [4.354, 1.861, 6.367], [2.764, 2.78, 3.804], [5.247, 3.292, 2.635], [3.692, 5.624, 3.056], [8.356, 7.81, 4.584], [9.937, 6.373, 8.75], [2.444, 6.766, 5.452], [6.633, 4.122, 0.409], [3.266, 0.33, 2.272], [1.049, 4.029, 5.686], [2.907, 7.946, 8.782], [7.419, 5.446, 9.117], [4.376, 6.139, 9.262], [0.725, 8.878, 5.288], [6.62, 9.805, 5.126], [5.771, 9.217, 2.569], [6.103, 10.068, 0.029], [3.706, 3.605, 8.233], [7.21, 1.231, 6.658], [9.359, 10.302, 5.677], [1.749, 5.344, 7.992], [9.639, 0.762, 9.732], [0.531, 8.299, 0.177], [1.21, 4.256, 2.426], [8.484, 9.234, 0.623], [7.66, 5.145, 4.635], [3.639, 9.106, 6.448], [3.844, 4.22, 0.541], [5.374, 10.167, 7.567], [3.327, 8.141, 1.078], [5.526, 7.232, 4.935], [8.334, 0.066, 3.045], [7.547, 2.172, 4.248], [1.757, 5.226, 10.406], [4.281, 4.666, 5.359], [10.319, 6.604, 6.376], [5.11, 7.85, 7.876], [4.917, 1.728, 10.374], [7.906, 3.008, 9.17], [2.248, 10.304, 10.12], [9.792, 4.431, 0.165], [9.421, 2.441, 1.467], [0.911, 1.37, 6.737], [8.916, 8.099, 7.412], [9.562, 5.96, 2.41], [0.138, 3.281, 8.648], [0.414, 0.104, 1.676], [0.283, 1.509, 3.99], [6.495, 1.204, 1.579], [6.302, 3.864, 6.999], [2.353, 0.062, 4.835]], "Sr": [[2.954, 1.247, 8.292], [8.703, 6.826, 0.305], [1.478, 6.868, 2.389], [6.806, 6.199, 6.762], [7.693, 10.058, 8.526], [5.159, 6.332, 1.149]]}}, "run_times": ["melt and quench on the learned potential PET-MAD-S 1.6 (with VASP's single points, to correct its pressure), 6 runs (97 to 102 atoms): 5,754 to 8,146 s each on 4 vCPUs (AMD EPYC).", "r²SCAN+rVV10 relaxation in VASP, 6 runs (97 to 102 atoms): 227 to 1,111 s each on 16 vCPUs (AMD EPYC, Intel Xeon).", "r²SCAN response to a field in VASP, 4 runs (97 to 102 atoms): 526 to 1,645 s each on 16 vCPUs (AMD EPYC, Intel Xeon).", "r²SCAN+rVV10 force constants in VASP, 4 runs (97 to 102 atoms): 552 to 1,318 s each on 16 vCPUs (AMD EPYC).", "r²SCAN+rVV10 elastic constants in VASP, 6 runs (97 to 102 atoms): 781 to 1,950 s each on 16 vCPUs (AMD EPYC, Intel Xeon).", "HSE06 levels in VASP, 4 runs (97 to 102 atoms): 88 to 175 s each on 16 vCPUs (AMD EPYC, Intel Xeon).", "r²SCAN optical spectrum in VASP, 4 runs (97 to 102 atoms): 530 to 826 s each on 16 vCPUs (AMD EPYC, Intel Xeon)."]}